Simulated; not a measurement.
{"formula": "LaCuAl4", "space_group": "Cmcm", "property": "optical response and colour of a metal", "method": {"name": "r²SCAN", "program": "dft", "known_error": "In our tests on 21 metals, its reflectance near 633 nm missed the measured one by 4 percentage points in the median, but by 19 to 28 in copper, TiN and AuAl₂, and in an earlier test by 38 in VN."}, "notes": ["The spectrum is that of independent particles, without local fields or spin–orbit coupling. The free electrons' damping isn't calculated, but taken as 0.1 eV. The transitions between bands are smeared by 0.1 eV, and their lifetimes, which would smooth peaks and dips, are left out.", "A reflectance is a flat surface's at normal incidence, and the colour is that of its mirror reflection in daylight. They and ε are means over polarisations. The film is free-standing and has that mean ε, and the sunlight is AM1.5G. The sphere is far smaller than the wavelength, and a value for a range is a mean over photon energy.", "r²SCAN misplaces the f levels of La, so the transitions from or to them are unreliable.", "The lowest plasmon is taken as the first energy at which ε₁ rises through zero with an ε₂ under 2, or under 5 if that zero is sharp. The strongest peak of energy loss can lie far higher. Over 8 eV ε₁ often grazes zero, so the plasmon can be many eV wide, and another zero could have counted. Its energy hasn't been tested against measurement."], "values": {"unscreened_plasma_energy_of_free_electrons_eV": 4.21, "least_unscreened_plasma_energy_over_polarisations_eV": 3.83, "polarisation_of_plasmon_and_onset": "along a", "lowest_plasmon_eV": 14.07, "interband_onset_eV": null, "reflectance_percent": {"450 nm": 65, "550 nm": 63, "633 nm": 63, "650 nm": 63}, "permittivity_at_633_nm": {"ε1": -4.4, "ε2": 32}, "interband_ε2": {"0.5 eV": 70, "0.75 eV": 56, "1 eV": 44, "1.25 eV": 41, "1.5 eV": 32, "2 eV": 31, "3 eV": 16, "5 eV": 7.1}, "plasmonic_quality_−ε1/ε2_at_633_nm": 0.14, "colour_CIELAB": {"L*": 84, "a*": 0, "b*": -1, "C*": 1}, "sunlight_absorbed_by_an_opaque_piece_percent": 35, "daylight_through_a_10_nm_film_percent": 14, "width_of_hyperbolic_range_eV": 0.0, "absorption_of_a_small_sphere_in_water_um2_per_um3": {"400 to 700 nm": 11, "700 to 1350 nm": 3.9}, "mean_interband_ε2_from_800_to_2500_nm": 47}, "structure": {"cell": {"a": 4.18, "b": 15.935, "c": 6.748}, "sites": [["La", "4c", 0, 0.3877, 0.25], ["Cu", "4c", 0, 0.7288, 0.25], ["Al", "4a", 0, 0, 0], ["Al", "4c", 0, 0.5787, 0.25], ["Al", "8f", 0, 0.1874, 0.0567]], "relaxed_in": "r²SCAN", "starting_structure": "a calculated one from the Alexandria database"}, "ground_state": {"method": "r²SCAN", "program": "dft", "energy_above_hull_meV_per_atom": 44, "magnetic_order": "none"}, "notes_on_the_results": {"notes": ["The free electrons' plasma energy is 4.21 eV (4.6 along a, 4.1 along b and 3.8 along c). The plasmon is given for light polarised along a, where the crystal conducts best. With the transitions between bands, the lowest plasmon lies at 14.07 eV, where that polarisation's ε₁ rises through zero and ε₂, with the free electrons' part, is 0.28.", "For light polarised along a, the ε₂ of the transitions between bands is already over 1 at 0.3 eV, the lowest energy that is looked at, so no onset is given. A clear window, in which it stays under 1 just above the plasmon, is looked for only where the plasmon lies under 5 eV.", "The absorption of a small sphere of it in water has no strong, clear peak between 0.5 and 5 eV, but rises to 76 μm² per μm³ by 5 eV. The sphere's plasmon needs ε₁ near −3.5 and a small ε₂.", "From 1.41 eV to 1.88 eV, ε₁ is negative for one polarisation and positive for another, and that is the widest of several such stretches. But to count as hyperbolic it has to be larger in size than ε₂ in both, and no such range is 0.05 eV wide. Within that stretch it comes nearest at 1.55 eV, where ε is −6.0 + 32i along a, 5.7 + 28i along b and 0.42 + 35i along c."]}, "run_times": {"this_property": ["r²SCAN single point with independent-particle optics (12 atoms, 360 k-points, 180-point k-mesh for the optics, 134 bands, k·p interpolation between the k-points): 2.0 min on 4 vCPUs (AMD EPYC)."]}}